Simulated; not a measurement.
{"property": "core-level binding energies and their shifts (XPS)", "surface": "Ir(111), with a quarter layer of O in fcc hollows (2×2)", "species": "AcOH (acetic acid), after a reaction on the surface. It is split into C2H3O (bonded to the surface's Ir and O) and OH (bonded to the surface's Ir). Within the adsorbate 1 C–O bond opened. Within the slab 2 Ir–O bonds opened.", "structure_from": "r²SCAN+rVV10 in our DFT code relaxed it, after a search with a learned potential. That search was for the whole adsorbate and met this product on the way, so other products may lie lower, and the barrier to it wasn't calculated. In that functional it lies at -1.47 eV from the clean slab and the free adsorbate.", "series": ["Core levels of the products of the adsorption of the carboxylic acids, RCOOH, on Ir(111), with a quarter layer of O in fcc hollows (2×2), changing the group R", "Core levels of the products of the adsorption of AcOH on metals with adsorbed O, changing the metal, with its usual cover of O"], "slab": "The slab was cut from the bulk crystal, with 4 atomic layers. The lowest 2 are held at the bulk's places. Here its cell has 64 Ir, 6 O, 2 C and 4 H in all, on 1.02 nm², which makes 0.98 of the added species per nm².", "definition": "A binding energy is the energy that takes one electron out of that atom's core shell, with the other electrons relaxed and the nuclei held, as in the main line of an X-ray photoelectron spectrum (XPS). It counts from the Fermi level. For a shift from a gas, the clean face's work function is added. A shift is this line less the other, so that a positive one is a higher binding energy. Its initial-state part is the change in the depth of the shell's Kohn–Sham level without a hole, and its final-state part is the rest, which is negative where the hole is better screened. Satellites, multiplets and vibrations are left out.", "method": "Plane-wave PAW DFT in VASP 6.6.1, in r²SCAN, RPBE and PBEsol, all on that one structure, with a cutoff of 450 eV, real-space projectors, Gaussian smearing of 0.15 eV, a shifted 3×3 mesh, and the Coulomb kernel cut off across the vacuum. The PAW files are Ir, O, C and H. Each energy is the difference of two self-consistent total energies, with and without the hole (ΔSCF). The hole is spherical and has no spin, and the rest of the core is frozen. The runs have no spin. The electron goes to the Fermi level. Our own classical correction, for a charge and its mirror image with the calculated dipole, takes out the repulsion of the hole's periodic images. Charges are Bader's, from critic2, and count the hole's own. They're only a rough guide to a shift, since a hole makes its atom's basin swell, and the border between two atoms of one element moves easily. So a species' gain of Bader electrons overstates what the hole draws from the slab, most of all where its atom is bonded to the surface. A bond here is a distance within about 0.4 Å of the sum of two covalent radii.", "scale": "The calculation gives only differences, so each functional is made to match one measured line of each element, which no shift depends on: O 1s at 539.9 eV in H2O gas (as given by Ozaki et al., 2016); C 1s at 290.84 eV in CH4 gas (as given by Wang and Chong, 2025); Ir 4f7/2 at 60.8 eV from the Fermi level in iridium (as given by the X-Ray Data Booklet).", "known_errors": "Our lab check was on faces of metals, clean and with atoms or small molecules. r²SCAN missed 19 measured shifts of the substrate's own top atoms by 0.07 eV on average, or 20% of their mean size (RPBE by 0.06 eV and PBEsol by 0.06 eV), and by 0.1 at most, and had the right sign in 15 of the 15 of 0.2 eV or more. It missed 34 binding energies by 0.20 eV on average, or 0.05% (RPBE by 0.26 eV and PBEsol by 0.27 eV), and by 0.7 at most. In a change of those from one species or surface to another it missed by 0.29 eV, or 23% of the changes' mean size. That met our own marks. On the molecules by which we chose the PAW files, r²SCAN's shifts differed on average from those of all-electron PySCF, whose whole core relaxes, by 0.03 eV for O (2%; 8 molecules; 0.05 eV in the final-state part alone) and 0.05 eV for C (1%; 10 molecules; 0.03 eV in the final-state part alone). No all-electron calculation has tested the frozen core of Ir. In tests on Al, Cu or Ru, a line moved by 0.02 eV on average and 0.07 at most with the holes twice as far apart, at the same coverage (6 holes, in PBEsol); by 0.01 eV on average and 0.02 at most with a finer k-mesh (6 holes, in PBEsol); by 0.04 eV on average and 0.14 at most with a cutoff of 600 eV and exact projectors (6 holes, in r²SCAN). At the top of a tall species the holes' distance moved one by 0.11 eV. No thicker slab of a metal was tested. No shift of a surface species from a free molecule was checked against measurements, and such a one also has the error of the face's vacuum level. The lines are for this coverage, and include the field of the species in the other cells. In three PBEsol tests outside metals, a quarter of the coverage moved a line by 0.14 to 0.37 eV, or 14 to 27% of the species' change to the vacuum level. A line also depends on its structure: bonds 0.02 Å shorter moved one molecule's Hf 4f by 0.22 eV.", "substrate": {"about": "Its own lines are of a hole in a supercell of 64 atoms of the bulk crystal, at the slab's calculated lattice. The scales' crystals have lattices of their own, so even a pure metal's line can differ a little from the one that sets its scale.", "binding_energy_eV": {"Ir 4f7/2": {"r²SCAN": 60.81, "RPBE": 60.81, "PBEsol": 60.81}}, "clean_face's_work_function_eV": {"r²SCAN": 5.71, "RPBE": 5.47, "PBEsol": 5.73}, "work_function_with_the_species_in_r²SCAN_eV": 5.08}, "lines": [{"line": "O 1s", "atom": "O1", "which_is": "O in OH, bonded to H, and to Ir of the surface", "atoms_like_it_with_itself": 1, "bond_lengths_ang": {"H": [0.97], "surface Ir": [1.98]}, "height_over_the_clean_face's_outermost_heavy_atom_ang": 0.8, "binding_energy_eV": {"r²SCAN": 529.54, "RPBE": 529.64, "PBEsol": 529.73}, "shifts": [{"from": "free AcOH's O bonded to H and C", "eV": {"r²SCAN": -4.89, "RPBE": -4.91, "PBEsol": -4.67}, "initial-state_part_in_r²SCAN_eV": -0.52, "final-state_part_in_r²SCAN_eV": -4.37}], "in_r²SCAN": {"bader_charge_without_and_with_the_hole_e": [-1.05, -0.77], "species'_gain_of_bader_electrons_with_the_hole": 0.58, "correction_for_the_hole's_images_already_included_eV": -0.01}}, {"line": "C 1s", "atom": "C2", "which_is": "C in C2H3O, bonded to O and C, and to O of the surface", "atoms_like_it_with_itself": 1, "bond_lengths_ang": {"O": [1.27], "C": [1.49], "surface O": [1.27]}, "height_over_the_clean_face's_outermost_heavy_atom_ang": 1.4, "binding_energy_eV": {"r²SCAN": 287.06, "RPBE": 286.88, "PBEsol": 287.0}, "shifts": [{"from": "free AcOH's C bonded to 2 O and C", "eV": {"r²SCAN": -2.49, "RPBE": -2.61, "PBEsol": -2.43}, "initial-state_part_in_r²SCAN_eV": 1.08, "final-state_part_in_r²SCAN_eV": -3.57}], "in_r²SCAN": {"bader_charge_without_and_with_the_hole_e": [1.6, 0.41], "species'_gain_of_bader_electrons_with_the_hole": 1.31, "correction_for_the_hole's_images_already_included_eV": -0.02}}, {"line": "O 1s", "atom": "O3", "which_is": "O in C2H3O, bonded to C, and to Ir of the surface", "atoms_like_it_with_itself": 1, "bond_lengths_ang": {"C": [1.27], "surface Ir": [2.05]}, "height_over_the_clean_face's_outermost_heavy_atom_ang": 0.8, "binding_energy_eV": {"r²SCAN": 531.17, "RPBE": 531.22, "PBEsol": 531.34}, "shifts": [{"from": "free AcOH's O bonded to C", "eV": {"r²SCAN": -1.3, "RPBE": -1.4, "PBEsol": -1.18}, "initial-state_part_in_r²SCAN_eV": 2.12, "final-state_part_in_r²SCAN_eV": -3.42}], "in_r²SCAN": {"bader_charge_without_and_with_the_hole_e": [-1.11, -0.7], "species'_gain_of_bader_electrons_with_the_hole": 0.61, "correction_for_the_hole's_images_already_included_eV": -0.03}}, {"line": "C 1s", "atom": "C4", "which_is": "C in C2H3O, bonded to 3 H and C", "atoms_like_it_with_itself": 1, "bond_lengths_ang": {"H": [1.09, 1.09, 1.09], "C": [1.49]}, "height_over_the_clean_face's_outermost_heavy_atom_ang": 2.9, "binding_energy_eV": {"r²SCAN": 284.6, "RPBE": 284.73, "PBEsol": 284.63}, "shifts": [{"from": "free AcOH's C bonded to 3 H and C", "eV": {"r²SCAN": -1.26, "RPBE": -1.29, "PBEsol": -1.2}, "initial-state_part_in_r²SCAN_eV": 0.64, "final-state_part_in_r²SCAN_eV": -1.9}], "in_r²SCAN": {"bader_charge_without_and_with_the_hole_e": [-0.06, -1.11], "species'_gain_of_bader_electrons_with_the_hole": 0.5, "correction_for_the_hole's_images_already_included_eV": -0.31}}, {"line": "Ir 4f7/2", "atom": "Ir5", "which_is": "surface Ir bonded to 9 Ir, and to O of the species", "atoms_like_it_with_itself": 1, "bond_lengths_ang": {"Ir": "2.66 to 2.75", "species O": [2.05]}, "height_over_the_clean_face's_outermost_heavy_atom_ang": -1.2, "binding_energy_eV": {"r²SCAN": 60.63, "RPBE": 60.63, "PBEsol": 60.64}, "shifts": [{"from": "the substrate's own line", "eV": {"r²SCAN": -0.18, "RPBE": -0.18, "PBEsol": -0.17}, "initial-state_part_in_r²SCAN_eV": -0.24, "final-state_part_in_r²SCAN_eV": 0.06}], "in_r²SCAN": {"bader_charge_without_and_with_the_hole_e": [0.22, 0.04], "correction_for_the_hole's_images_already_included_eV": 0.0}}, {"line": "Ir 4f7/2", "atom": "Ir6", "which_is": "surface Ir bonded to 9 Ir, and to O of the species", "atoms_like_it_with_itself": 1, "bond_lengths_ang": {"Ir": "2.66 to 2.77", "species O": [1.98]}, "height_over_the_clean_face's_outermost_heavy_atom_ang": -1.2, "binding_energy_eV": {"r²SCAN": 60.96, "RPBE": 60.95, "PBEsol": 60.96}, "shifts": [{"from": "the substrate's own line", "eV": {"r²SCAN": 0.15, "RPBE": 0.14, "PBEsol": 0.15}, "initial-state_part_in_r²SCAN_eV": 0.13, "final-state_part_in_r²SCAN_eV": 0.02}], "in_r²SCAN": {"bader_charge_without_and_with_the_hole_e": [0.3, 0.11], "correction_for_the_hole's_images_already_included_eV": 0.0}}, {"line": "O 1s", "atom": "O7", "which_is": "surface O bonded to Ir, and to C of the species", "atoms_like_it_with_itself": 1, "bond_lengths_ang": {"Ir": [2.07], "species C": [1.27]}, "height_over_the_clean_face's_outermost_heavy_atom_ang": 0.8, "binding_energy_eV": {"r²SCAN": 531.1, "RPBE": 531.14, "PBEsol": 531.26}, "in_r²SCAN": {"bader_charge_without_and_with_the_hole_e": [-1.11, -0.71], "correction_for_the_hole's_images_already_included_eV": -0.03}}], "agreement_of_the_functionals": {"shifts_whose_sign_they_agree_on": 6, "shifts_whose_sign_they_disagree_on": 0, "their_mean_span": "0.13 eV, or 7% of the shifts' mean size"}, "clean_face's_top_atoms'_binding_energies_in_r²SCAN_eV": ["O bonded to 3 Ir, 0.0 Å deep: 530.22", "Ir bonded to O and 9 Ir, 1.2 Å deep: 60.71", "Ir bonded to 9 Ir, 1.3 Å deep: 60.08", "Ir bonded to 12 Ir, 3.4 Å deep: 60.88"], "structure": {"about": "In Å, with z along the outward normal. The atoms with lines are numbered, and the rest of the species and the slab's nearest atoms follow.", "cell_ang": [[10.844, 0.0, 0.0], [-5.422, 9.391, 0.0], [0.0, 0.0, 22.0]], "atoms": ["O1 0.00 0.00 0.00", "C2 2.29 1.17 0.65", "O3 2.87 0.20 0.07", "C4 2.23 1.14 2.14", "Ir5 2.93 0.00 -1.97", "Ir6 0.18 -0.03 -1.98", "O7 1.76 2.17 0.08", "H 2.96 0.44 2.53", "H 1.23 0.81 2.41", "H 2.39 2.14 2.54", "H -0.36 -0.85 0.28", "Ir 1.60 2.35 -1.98", "Ir -1.11 0.75 -4.17", "Ir 1.57 0.75 -4.14", "Ir -2.49 -0.01 -2.03", "Ir -1.11 -2.38 -1.98", "Ir 0.23 -1.59 -4.16", "Ir 2.94 -1.57 -4.17", "Ir 4.28 0.76 -4.19", "Ir 1.55 -2.38 -1.97", "Ir 5.66 -0.08 -1.95", "Ir -1.16 2.36 -2.04", "Ir 4.35 -2.35 -1.95", "Ir 4.30 2.38 -1.99", "O 5.65 1.53 -0.72", "O 2.92 6.25 -0.70", "O 2.96 -3.14 -0.71", "Ir 2.95 4.66 -1.97", "Ir 0.23 4.65 -2.02"]}, "run_times": ["the ground state of a slab in VASP, in PBEsol and then RPBE and then r²SCAN (76 atoms): 2,577 s on 16 vCPUs (AMD EPYC).", "a core hole of a slab in VASP, in PBEsol and then RPBE and then r²SCAN, 7 runs (76 atoms): 2,040 to 3,716 s each on 16 vCPUs (AMD EPYC, Intel Xeon)."]}